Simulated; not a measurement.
{"formula": "V6Rh5Pt", "space_group": "Immm", "property": "relaxed structure and formation energy", "method": {"name": "r²SCAN", "program": "dft", "known_error": "On magnetic metals in our tests, it missed measured formation enthalpies by 0.08 eV per atom and volumes by 2% on average. Its competing phases and elements may have used any of our builds. Put on one zero, their energies agreed within 0.13 meV per atom in nine of ten, but about one magnetic run in fifty ended in another state."}, "notes": ["A learned potential took the relaxation's first steps, and DFT finished it. No distortion of lower symmetry was looked for, except any that an order of spins or orbitals brings, so the crystal may be unstable against one.", "The values with spin–orbit coupling rest on a further run, with no atom moved and the spins started along c. All the others leave it out.", "The hull is built from a list of measured and predicted phases of these elements, in the same method. Most of those were relaxed by a learned potential and then loosely by DFT, which in a few left the potential's cell as it was.", "In our tests the cohesive energies of 22 transition metals missed by 0.4 eV per atom on average, and a compound carries its elements' errors in proportion.", "The states at the Fermi level are averaged over about 0.1 eV.", "A label such as V1 counts that element's sites, in the structure's order.", "The formation energy is relative to bcc V, fcc Rh and fcc Pt.", "Our list of phases has no other structure of this formula, so none was compared.", "r²SCAN can give a metal moments that are too large, or that the real one lacks, and can choose the wrong order."], "caution": "Some of these results are doubtful; see the notes after them.", "values": {"formation_energy_eV_per_atom": -0.457, "energy_above_hull_meV_per_atom": 25, "cohesive_energy_eV_per_atom": 5.53, "band_gap_eV": 0.0, "states_at_fermi_level_per_eV_per_atom": 0.77, "unenhanced_sommerfeld_coefficient_mJ_per_K2_per_mol_of_atoms": 1.82, "density_g_per_cm3": 10.29, "volume_Å3_per_atom": 13.66, "magnetic_order": "antiferromagnetic", "kind_of_order_is_decided_in_this_method": false, "net_moment_μB_per_formula_unit": 0.0, "formation_energy_with_spin_orbit_eV_per_atom": -0.456, "band_gap_with_spin_orbit_eV": 0.0, "states_at_fermi_level_with_spin_orbit_per_eV_per_atom": 0.78, "dimensions_of_bonding": 3, "is_polar": false, "nearest_neighbours_Å": {"V–Rh": 2.63, "V–Pt": 2.69}, "neighbours": {"V1": "6 Rh (2 at 2.63, 2 at 2.64 and 2 at 2.69 Å), 2 Pt at 2.69 Å and 4 V at 2.75 Å [cuboctahedron]", "V2": "7 Rh at 2.63 to 2.67 Å, 4 V (2 at 2.69 and 2 at 2.75 Å) and 1 Pt at 2.70 Å [cuboctahedron]", "Rh1": "8 V (4 at 2.63 and 4 at 2.67 Å) and 4 Rh at 2.74 Å [cuboctahedron]", "Rh2": "8 V (6 at 2.64 and 2 at 2.65 Å) and 4 Rh (2 at 2.73 and 2 at 2.74 Å) [cuboctahedron]", "Rh3": "8 V (2 at 2.63, 4 at 2.67 and 2 at 2.69 Å), 2 Pt at 2.73 Å and 2 Rh at 2.73 Å [cuboctahedron]", "Pt": "8 V (4 at 2.69 and 4 at 2.70 Å) and 4 Rh at 2.73 Å [cuboctahedron]"}, "shortest_distances_of_other_pairs_Å": {"Pt–Pt": 3.85}, "lowest_mixture_of_other_formulas": [{"formula": "VRh", "space_group": "Cmmm", "share_of_atoms": 0.833, "formation_energy_eV_per_atom": -0.442, "structure_is_from": "the Materials Project"}, {"formula": "VPt", "space_group": "Pmma", "share_of_atoms": 0.167, "formation_energy_eV_per_atom": -0.678, "structure_is_from": "the Materials Project"}], "energy_above_that_mixture_meV_per_atom": 25}, "structure": {"cell": {"a": 3.854, "b": 7.316, "c": 11.624}, "sites": [["V", "4g", 0, 0.2442, 0], ["V", "8l", 0, 0.2525, 0.3308], ["Rh", "2b", 0, 0.5, 0.5], ["Rh", "4i", 0, 0, 0.1673], ["Rh", "4j", 0.5, 0, 0.3338], ["Pt", "2c", 0.5, 0.5, 0]], "relaxed_in": "r²SCAN", "before_relaxation": {"source": "a calculated one from the Alexandria database", "space_group": "Immm", "cell": {"a": 3.861, "b": 7.398, "c": 11.618}, "sites": [["V", "4g", 0, 0.2447, 0], ["V", "8l", 0, 0.2527, 0.3323], ["Rh", "2b", 0, 0.5, 0.5], ["Rh", "4i", 0, 0, 0.1674], ["Rh", "4j", 0.5, 0, 0.3341], ["Pt", "2c", 0.5, 0.5, 0]]}}, "notes_on_the_results": {"notes": ["The magnetic order is undecided, since the lowest states are too close to rank with confidence."]}, "run_times": {"relaxation_and_ground_state": ["The learned potential PET-OMat, first guess at the structure, which DFT may not use (12 atoms): 9 s on 4 vCPUs (Intel Xeon).", "r²SCAN single point, 2 runs (12 atoms, 72 k-points, spin-polarised): 1.9 to 4.0 min each on 4 vCPUs (AMD EPYC).", "r²SCAN single point, 6 runs (spin-polarised, light settings): from 73 s (12 atoms, 300 k-points) to 8.8 min (24 atoms, 144 k-points) on 16 vCPUs (AMD EPYC), summing to 25 min.", "r²SCAN single point (24 atoms, 150 k-points, spin-polarised, light settings): 61 s on 32 vCPUs (AMD EPYC).", "r²SCAN relaxation, 12 runs: from 10 s (12 atoms, 540 k-points, 4 steps) to 2.0 min (24 atoms, 320 k-points, spin-polarised, 5 steps) on 16 vCPUs (AMD EPYC), summing to 9.9 min.", "r²SCAN single point, 4 runs (12 atoms): from 15 s (288 k-points, light settings) to 37 s (540 k-points) on 4 vCPUs (AMD EPYC), summing to 88 s.", "r²SCAN single point, 28 runs: from 12 s (12 atoms, 300 k-points, spin-polarised, light settings) to 73 s (24 atoms, 320 k-points, spin-polarised) on 16 vCPUs, summing to 16 min.", "r²SCAN single point with band energies (24 atoms, 320 k-points, bands at 207 k-points, spin-polarised): 2.5 min on 16 vCPUs (AMD EPYC).", "r²SCAN single point with density of states (24 atoms, 4×4×4 k-mesh, 8×8×8 k-mesh for the density of states, spin-polarised): 70 s on 16 vCPUs (Intel Xeon).", "r²SCAN+SOC single point with density of states (24 atoms, 4×4×4 k-mesh, 8×8×8 k-mesh for the density of states): 4.1 min on 16 vCPUs (AMD EPYC).", "Together these used 17 vCPU-hours."]}}